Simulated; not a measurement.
{"formula": "CaTi3O7", "space_group": "Pnma", "property": "band gap", "method": {"name": "HSE06, without phonons or spin–orbit coupling, but for the values that name the coupling", "program": "dft"}, "notes": ["Coordinates of k are in the reciprocal axes of the conventional cell."], "structure": {"cell": {"a": 10.282, "b": 10.553, "c": 5.375}, "sites": [["Ca", "4c", 0.0783, 0.25, 0.1924], ["Ti", "4c", 0.2939, 0.25, 0.7075], ["Ti", "8d", 0.1859, 0.5211, 0.7163], ["O", "4c", 0.4564, 0.25, 0.6892], ["O", "8d", 0.0314, 0.5667, 0.7351], ["O", "8d", 0.227, 0.1209, 0.4741], ["O", "8d", 0.2326, 0.1206, 0.9516]], "relaxed_in": "r²SCAN", "starting_structure": "a calculated one from the Materials Project"}, "values": {"band_gap_eV": 4.64, "gap_type": "direct", "valence_top_at": "zone-boundary point k = (0.5, 0, 0)", "conduction_bottom_at": "zone-boundary point k = (0.5, 0, 0)", "least_direct_gap_eV": 4.64, "band_gap_with_spin_orbit_eV": 4.64}, "ground_state": {"method": "r²SCAN", "program": "dft", "energy_above_hull_meV_per_atom": 92, "band_gap_eV": 3.32, "magnetic_order": "none"}, "notes_on_the_results": {"notes": ["The conduction bands are as low at Γ, to within 0.01 eV.", "Spin–orbit coupling doesn't change the gap in r²SCAN on this structure, and so is taken not to change HSE06's."], "on_the_method": {"known_error": "In our tests on 35 oxides of early transition metals to which it gave over 4 eV, HSE06's gap was always wider than the measured one, mostly an edge of absorption, by 1.0 eV on average."}}, "run_times": {"this_property": ["HSE06 single point with band energies (44 atoms, 8 k-points, bands at 4 k-points): 30 s on 16 vCPUs (AMD EPYC).", "r²SCAN+SOC single point with band energies (44 atoms, 24 k-points, with a search for the band edges over many further k-points): 1.7 min on 16 vCPUs (Intel Xeon).", "Together these used 35 vCPU-minutes.", "Of these, the runs added for a study of the band edges with spin–orbit coupling (methods run: r²SCAN+SOC) used 27 vCPU-minutes.", "A calculation may also rest on runs that weren't added for it."]}}